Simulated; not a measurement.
{"formula": "Sr2AlGeP", "space_group": "P2_1/m", "property": "effective masses", "method": {"name": "r²SCAN+rVV10 without spin–orbit coupling or phonons, as the bare bands' conductivity masses, averaged over each edge's carriers at 300 K", "program": "The DFT code and BoltzTraP2 26.3.1", "known_error": "In our tests against HSE06 with spin–orbit coupling, r²SCAN's mean masses were 8% off for the electrons of 12 semiconductors and 13% off for the holes of nine, which were mostly too light."}, "notes": ["A carrier's mass is the harmonic mean over directions.", "The distance to the next band is the least at one k-point, among the states within 0.1 eV of the edge.", "Coordinates of k are in the reciprocal axes of the conventional cell."], "caution": "The crystal's structure or ground state is in some doubt; see the notes after the results.", "structure": {"cell": {"a": 7.521, "b": 4.246, "c": 9.296, "beta": 107.16}, "sites": [["Sr", "2e", 0.176, 0.25, 0.4004], ["Sr", "2e", 0.2295, 0.25, 0.9625], ["Al", "2e", 0.5078, 0.25, 0.7311], ["Ge", "2e", 0.6812, 0.25, 0.3031], ["P", "2e", 0.8235, 0.25, 0.8238]], "relaxed_in": "r²SCAN+rVV10", "starting_structure": "a calculated one from the Alexandria database"}, "values": {"electron_mass_mₑ": 0.51, "electron_masses_by_direction_mₑ": {"along b": 0.35, "at 17° from [101]": 0.41, "at 4° from [10−1]": 1.6}, "electron_density_of_states_mass_mₑ": 1.7, "effective_density_of_conduction_states_at_300_K_per_cm3": 5.5e+19, "conduction_bottom_at": "near k = (0.32, 0.46, −0.22)", "distance_to_the_next_conduction_band_eV": 0.0, "hole_mass_mₑ": 0.26, "hole_masses_by_direction_mₑ": {"along b": 0.1, "at 7° from c": 0.82, "at 7° from the normal to the bc plane": 2.0}, "hole_density_of_states_mass_mₑ": 0.51, "effective_density_of_valence_states_at_300_K_per_cm3": 9.1e+18, "valence_top_at": "Γ", "distance_to_the_next_valence_band_eV": 0.45}, "ground_state": {"method": "r²SCAN+rVV10", "program": "dft", "energy_above_hull_meV_per_atom": 47, "magnetic_order": "none"}, "notes_on_the_results": {"notes": ["The remaining notes are on the crystal's structure and ground state.", "In r²SCAN+rVV10, a gap as narrow as this crystal's is often half the real one, or less."]}, "run_times": {"this_property": ["r²SCAN+rVV10 single point with band energies, 6 runs (10 atoms, 84 k-points): from 12 s (bands at 257 k-points) to 15 s (bands at 261 k-points) on 16 vCPUs (AMD EPYC), summing to 78 s.", "r²SCAN+rVV10 single point with band energies (10 atoms, 84 k-points, bands at 1 k-point): 14 s on 4 vCPUs (AMD EPYC).", "BoltzTraP2, band interpolation and Boltzmann transport (10 atoms, 4 bands, 639 irreducible k-points): 28 s on 4 vCPUs (AMD EPYC).", "Together these used 24 vCPU-minutes."]}}